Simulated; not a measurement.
{"title": "HF breaking the Si–O back bond of (*O)₃Si(OSi(CH₃)₃), on amorphous SiO₂ with 2.1 OSiMe₃ and 2.1 OH per nm², at site 1", "sort": "cleavage of a back bond", "process": "chemical etching, by neutral molecules or atoms in a vacuum, with no ions, light or solvent", "equation": "(*O)₃Si(OSi(CH₃)₃) + HF(g) → (*O)₂SiF(OSi(CH₃)₃) + *OH", "notation": "A star marks an atom that is bound to the rest of the solid, a dot a dangling bond, and (g) one molecule or atom in the gas.", "surface": "amorphous SiO₂ with 2.1 OSiMe₃ and 2.1 OH per nm². The values are those of this slab's site 1 alone, and a glass's other sites can differ widely, even with the same formula.", "molecules": ["HF, hydrogen fluoride"], "series": [{"series": "A molecule breaks one of a surface atom's bonds (the proton's relay: none; the surface: amorphous SiO₂ with 2.1 OSiMe₃ and 2.1 OH per nm²; the site: 1; the bond: to *O (a back bond); the atom's end groups: (OSi(CH₃)₃); the atom's bonds to the solid: 3)", "what_changes": "the etchant", "here": "HF"}, {"series": "A molecule breaks one of a surface atom's bonds (the etchant: HF; the surface: amorphous SiO₂ with 2.1 OSiMe₃ and 2.1 OH per nm²; the site: 1; the bond: to *O (a back bond); the atom's end groups: (OSi(CH₃)₃); the atom's bonds to the solid: 3)", "what_changes": "the proton's relay", "here": "none"}], "method": {"slab": "The slab was cut from a glass that the learned potential PET-MAD-S 1.6 quenched from the melt, and that r²SCAN+rVV10 relaxed to zero stress. Its lower part is held, and the cut bonds there are capped with H or OH. That potential chose which silanols to condense, and annealed the top, and r²SCAN+rVV10 then chose among several forms. SiMe₃ took the place of H in half of the silanols. For this record DFT relaxed all but the 34 held atoms of the slab's 137 (Si₃₂C₉H₃₆O₆₀), in a periodic cell of 12.05 by 12.04 Å at 91° (1.45 nm²) that is 27.5 Å high. The cell's sides and the held atoms' places were set beforehand, with our DFT code, another plane-wave PAW code.", "dft": "Plane-wave PAW DFT in VASP 6.6.1, with a cutoff of 500 eV, the Γ point alone, Gaussian smearing of 0.01 eV and a dipole correction. Each gas is one molecule in a box, at the same cutoff. The PAW datasets are VASP's C_GW_new, F_GW_new, H_GW, O_GW_new and Si, whose projectors are applied in real space on slabs. Structures were converged on r²SCAN+rVV10's own forces, to 0.03 eV/Å unless a doubt says otherwise, by our optimiser, in which a learned potential only chooses the next point. Each energy is then a single point from a fresh start, with its total moment held at a whole number. Where a closed shell on a slab had orbitals that polarise easily, or a narrow gap, a start with opposed moments was tried too, and a triplet if that won, if the gap was narrow or, in r²SCAN+rVV10, if one atom had filled and empty levels close together. A molecule with a small gap was tried at other total moments. Other methods began from r²SCAN+rVV10's moments, and on a slab kept an open shell's total. The lowest state is given, and that search can miss a lower one. The values in HSE06-D3(BJ), rev-vdW-DF2 and RPBE are such single points on r²SCAN+rVV10's structures, and not those methods' own minima or saddles. RPBE has no dispersion term, so can put a state that dispersion binds, as it does a large adsorbed molecule, far too high. Short launches in RPBE start each run, seed its spins, and print the charges of r²SCAN+rVV10's orbitals, which they then hold still. Their energies and forces, of which VASP can warn, aren't used. HSE06's exact exchange is on VASP's coarser grid (PRECFOCK = Fast), which by an estimate puts about 1% of such cases off by 0.02 to 0.05 eV, or over 10% of a small value.", "search": "Paths were searched with the potential PET-MAD (PET-MAD-S 1.6, learned from r²SCAN without spin), with D3(BJ) added. From 3 choices of reacting atoms it relaxed 112 poses with the bonds half made, tried to climb from 16 of them to saddles, and drove the bonds from 10 other starts, and found 21 paths, repeats included. 5 of the lowest paths were then tried in DFT. The record gives one that runs downhill from the gas if there is one, and otherwise the lowest, preferring those without side reactions. Each saddle has a negative curvature in DFT, and was followed down on both sides. A lower path, or another reaction altogether, may exist. Any barrier between the gas and the path's start wasn't searched for in DFT. Beside those counts, a second search from 36 new starts, with another learned potential, offered DFT two further paths. The lowest product was also sought by a second search, from new starts. DFT also relaxed an adsorbed form that an earlier search had met on this surface, for this step or another. That gave the adsorbed complex.", "clusters": "A value “on a cluster” is the slab's in HSE06-D3(BJ), plus the named method's less HSE06-D3(BJ)'s on H7FO4Si2, which is cut from each structure around the reacting atoms, with H on its 6 cut bonds. A gas is its own cluster. Those runs are PySCF's, all-electron and scalar-relativistic (X2C), with density fitting and no counterpoise correction. The functionals are in x2c-TZVPPall with added diffuse functions, and the VV10 and rVV10 terms are evaluated on densities that were converged without them. CCSD(T) is on restricted Hartree–Fock orbitals in x2c-TZVPPall, with a frozen core, and without the empty natural orbitals that MP2 and HSE06 hardly fill. MP2 adds those orbitals and the step to x2c-QZVPPall with diffuse functions, without extrapolating. Whatever the cluster leaves out, such as most of a molecule's binding by dispersion, stays the hybrid's. As a test of the cut, the change from r²SCAN+rVV10 to HSE06-D3(BJ) in the reaction energy differs by 0.11 eV between cluster and slab, or 7% of that value. In six steps of deposition, ωB97M-V's values on a cluster lay a mean 0.07 eV (6%) from its values on the whole slab in our DFT code, mostly binding more, and 0.19 eV (25%) for one adsorption.", "zero_point_terms": "They are harmonic, from the vibrations of 8 atoms at and around the reacting bonds, with all the others held. DFT's are from central differences of 0.03 Å, which soften the turning of an X–H, so that a free H₂'s or HF's reads up to about 200i cm⁻¹. "}, "known_errors": ["Where 17 saddles from the same search were set against experiments, mostly for small molecules on silicon and metals, r²SCAN+rVV10's energy from the gas was off by 0.38 eV on average (70% of their mean size), and too low in 16. Against seven measured activation energies of eliminations from silanes, halodisilanes and germanes in the gas, r²SCAN+rVV10 with zero-point terms was off by 0.18 eV on average (8%), and missed our mark on the changes between like reactions (0.28 eV off, or about 100% of their mean size). On those molecules ωB97M-V (7%) and CCSD(T) (5%) met our marks. The highest step of one atom's removal didn't predict the measured activation energies of eight whole etches of Si and SiO₂, and missed our mark. Three of those, all by halogens or their atoms, had a stage for which no path to a stable product was found, and the other five were off by 0.8 eV on average (about 80%). These checks, and any counts of repeated searches, are from calculations in our DFT code, another code. The quickest 26 of 28 steps that were searched afresh in both codes had the same sort of outcome, though in one a search found only a part of the path. Their r²SCAN+rVV10 barriers and other energies differed by a mean 0.018 eV (under 2%), and by at most 0.05 eV but for two reaction energies (0.13 and 0.28 eV), whose searches probably found different products. The other 2 weren't compared.", "In a random 44 steps with a whole barrier, a harder search from another seed moved that by a mean 0.04 eV (3%), and lowered no highest saddle by over 0.05 eV, but in two it found only a barrier 0.3 or 0.5 eV (5 or 48%) higher. Of eight with a partial or stray path, it lowered one by 1.05 eV (75% of those barriers' mean). Of 11 with no barrier, it gave a saddle in one. ", "Energies are electronic ones, extrapolated to no smearing, with no zero-point, thermal or entropy terms and no spin–orbit coupling. They hold for this slab and coverage, and the slab's size wasn't varied for this case."], "doubts": ["This is one patch of 1.5 nm² of one glass, whose sites differ from each other and from other patches'. It has strained small rings, and hollows about 5 Å deep."], "reacting_bonds": {"mechanism_searched": "The reacting Si atom gains F, and the O atom from which it parts gains H.", "site_and_mechanism": "directly", "bonds_to_form": ["Si79–F138", "O68–H139"], "bonds_to_break": ["F138–H139", "Si79–O68"]}, "outcome": "One saddle was found on the path.", "values": [{"quantity": "barrier", "definition": "The energy of the saddle less that of the adsorbed complex. The path itself starts 0.35 eV above the latter, and no barrier between those two was calculated.", "eV": {"r²SCAN+rVV10": 1.3, "CCSD(T) on a cluster": null, "HSE06-D3(BJ)": 1.38, "rev-vdW-DF2": 1.24, "RPBE": 1.37, "ωB97M-V on a cluster": null}, "agreement": "The slab's 3 methods with dispersion span 0.14 eV, or 11% of r²SCAN+rVV10's value.", "zero_point_term_to_add_eV": {"r²SCAN+rVV10": -0.06}}, {"quantity": "saddle's energy from the gas", "definition": "The energy of the saddle less that of the reactants apart. It's negative where the saddle lies below the gas's level.", "eV": {"r²SCAN+rVV10": 0.8, "CCSD(T) on a cluster": 1.11, "HSE06-D3(BJ)": 0.98, "rev-vdW-DF2": 0.82, "RPBE": 1.22, "ωB97M-V on a cluster": 0.97}, "agreement": "The slab's 3 methods with dispersion agree on the sign, and span 0.18 eV, or 22% of r²SCAN+rVV10's value. RPBE, without dispersion, has the same sign as r²SCAN+rVV10.", "zero_point_term_to_add_eV": {"r²SCAN+rVV10": 0.02}}, {"quantity": "reverse barrier", "definition": "The energy of the saddle less that of the path's end.", "eV": {"r²SCAN+rVV10": 2.34, "CCSD(T) on a cluster": 2.48, "HSE06-D3(BJ)": 2.37, "rev-vdW-DF2": 2.23, "RPBE": 2.85, "ωB97M-V on a cluster": 2.37}, "agreement": "The slab's 3 methods with dispersion span 0.14 eV, or 6% of r²SCAN+rVV10's value.", "zero_point_term_to_add_eV": {"r²SCAN+rVV10": -0.07}}, {"quantity": "adsorption energy", "definition": "The energy of the adsorbed complex less that of the reactants apart. It's negative where the gas binds, before it reacts. Only places near the reacting sites were searched.", "eV": {"r²SCAN+rVV10": -0.5, "CCSD(T) on a cluster": null, "HSE06-D3(BJ)": -0.4, "rev-vdW-DF2": -0.42, "RPBE": -0.15, "ωB97M-V on a cluster": null}, "agreement": "The slab's 3 methods with dispersion agree on the sign, and span 0.10 eV, or 20% of r²SCAN+rVV10's value. RPBE, without dispersion, has the same sign as r²SCAN+rVV10.", "zero_point_term_to_add_eV": {"r²SCAN+rVV10": 0.08}}, {"quantity": "reaction energy", "definition": "The energy of the path's end less that of the reactants apart. It's negative where the step releases energy. The product is the minimum in which this path ends, and may not be the lowest.", "eV": {"r²SCAN+rVV10": -1.54, "CCSD(T) on a cluster": -1.37, "HSE06-D3(BJ)": -1.39, "rev-vdW-DF2": -1.41, "RPBE": -1.63, "ωB97M-V on a cluster": -1.4}, "agreement": "The slab's 3 methods with dispersion agree on the sign, and span 0.15 eV, or 10% of r²SCAN+rVV10's value. RPBE, without dispersion, has the same sign as r²SCAN+rVV10.", "zero_point_term_to_add_eV": {"r²SCAN+rVV10": 0.08}}], "rate_constants": {"about": "log₁₀ of rates in s⁻¹ over one saddle at one site, by harmonic transition-state theory. Each takes its method's energies, and r²SCAN+rVV10's quantum vibrations of the atoms that the zero-point terms cover, with those under 50 cm⁻¹ raised to that. The spread is that of the methods with dispersion. It isn't the whole error, since tunnelling, other paths, anharmonic motion and the other atoms' entropy are left out. None is given where a barrier is too low for the theory, or from a molecule that the method binds by under 3kT. They haven't been checked against measurements, and aren't rates of growth or etching.", "tables": [{"of": "From the gas over the saddle. It's for a free site and an ideal gas at 1 Torr, and holds while adsorbed molecules mostly desorb again. None is given where they would mostly fill the site.", "rates": [{"celsius": 25, "log10_per_second": {"r²SCAN+rVV10": -10.9, "CCSD(T) on a cluster": -16.3, "HSE06-D3(BJ)": -14.1, "rev-vdW-DF2": -11.3, "RPBE": -18.1, "ωB97M-V on a cluster": -13.8}, "spread_in_decades": 5.4}, {"celsius": 250, "log10_per_second": {"r²SCAN+rVV10": -5.2, "CCSD(T) on a cluster": -8.2, "HSE06-D3(BJ)": -7.0, "rev-vdW-DF2": -5.4, "RPBE": -9.2, "ωB97M-V on a cluster": -6.8}, "spread_in_decades": 3.0}, {"celsius": 600, "log10_per_second": {"r²SCAN+rVV10": -2.1, "CCSD(T) on a cluster": -3.9, "HSE06-D3(BJ)": -3.1, "rev-vdW-DF2": -2.2, "RPBE": -4.5, "ωB97M-V on a cluster": -3.0}, "spread_in_decades": 1.8}]}, {"of": "From the adsorbed complex over the saddle. The molecule can desorb instead, so this doesn't rank gases by how readily they react.", "rates": [{"celsius": 25, "log10_per_second": {"r²SCAN+rVV10": -8.8, "HSE06-D3(BJ)": -10.2, "rev-vdW-DF2": -7.8, "RPBE": null}, "spread_in_decades": 2.4}, {"celsius": 250, "log10_per_second": {"r²SCAN+rVV10": 0.2, "HSE06-D3(BJ)": -0.6, "rev-vdW-DF2": 0.8, "RPBE": null}, "spread_in_decades": 1.4}, {"celsius": 600, "log10_per_second": {"r²SCAN+rVV10": 5.0, "HSE06-D3(BJ)": 4.6, "rev-vdW-DF2": 5.4, "RPBE": null}, "spread_in_decades": 0.8}]}, {"of": "Backwards from the path's end over the saddle.", "rates": [{"celsius": 25, "log10_per_second": {"r²SCAN+rVV10": -26.1, "CCSD(T) on a cluster": -28.5, "HSE06-D3(BJ)": -26.7, "rev-vdW-DF2": -24.3, "RPBE": -34.7, "ωB97M-V on a cluster": -26.6}, "spread_in_decades": 4.2}, {"celsius": 250, "log10_per_second": {"r²SCAN+rVV10": -9.6, "CCSD(T) on a cluster": -11.0, "HSE06-D3(BJ)": -10.0, "rev-vdW-DF2": -8.6, "RPBE": -14.5, "ωB97M-V on a cluster": -9.9}, "spread_in_decades": 2.4}, {"celsius": 600, "log10_per_second": {"r²SCAN+rVV10": -0.9, "CCSD(T) on a cluster": -1.7, "HSE06-D3(BJ)": -1.1, "rev-vdW-DF2": -0.3, "RPBE": -3.8, "ωB97M-V on a cluster": -1.0}, "spread_in_decades": 1.4}]}]}, "notes": ["A separate search over sites and conformers found no product of this equation alone that lies more than 0.05 eV below this path's.", "CCSD(T) on a cluster gave no energy for the adsorbed complex. That calculation wasn't run.", "ωB97M-V on a cluster gave no energy for the adsorbed complex. That calculation wasn't run."], "states": {"about": "All of these are r²SCAN+rVV10's, unless a key names another method. An atom's number is its place in the cell, and a bonded neighbour is any atom within about 1.3 times the sum of the covalent radii, which at a saddle can be a mere contact. Energies count from the surface before the step, with any arriving gas far away. An imaginary wavenumber is from DFT's curvature along a direction that the optimiser's model gave, so its size is roughly a lower limit. Stiff vibrations are the harmonic ones above 1300 cm⁻¹, of the atoms around the reacting bonds alone. A slab's gap and edges are those of the whole thin slab at its k-points, surface states and underside included, so they aren't the material's own. Where a molecule has no bound empty level, its LUMO is a state of its box. The dipole is the whole cell's, and is positive where its positive end is on top. Bader's charges are from VASP's smooth valence density, in basins that critic2 found, and in tests lay up to 0.23 e from those of our DFT code (about 6% of Si's, and 10% of H's). ", "in_order": [{"state": "the surface before the step", "is": "a minimum", "lengths_Å": {"Si79–O68": 1.65}, "bonded_neighbours_Å": {"O68": "Si62 1.62, Si79 1.65", "Si79": "O96 1.59, O70 1.61, O80 1.65, O68 1.65"}, "bader_charges_e": {"O68": -1.62, "Si79": 3.24}, "gap_eV": {"r²SCAN+rVV10": 5.6, "HSE06-D3(BJ)": 6.5}, "band_edges_from_the_vacuum_eV": {"r²SCAN+rVV10": {"highest_filled": -7.0, "lowest_empty": -1.4}, "HSE06-D3(BJ)": {"highest_filled": -7.68, "lowest_empty": -1.18}}, "dipole_e_Å": -0.08, "angles_deg": {"Si79–O68–Si62": 126}}, {"state": "the arriving gas", "is": "a molecule of HF", "lengths_Å": {"F138–H139": 0.92}, "stiff_vibrations_per_cm": [4055], "bonded_neighbours_Å": {"F138": "H139 0.92", "H139": "F138 0.92"}, "bader_charges_e": {"F138": -0.77, "H139": 0.77}, "homo_lumo_gap_eV": {"r²SCAN+rVV10": 9.72, "HSE06-D3(BJ)": 10.73}}, {"state": "the adsorbed complex", "is": "a minimum off the path, the lowest that was found with the gas whole, which may lie at another site", "energy_eV": -0.5, "lengths_Å": {"F138–H139": 0.95, "H139–O94": 1.64, "F138–O94": 2.57}, "stiff_vibrations_per_cm": [3381], "bonded_neighbours_Å": {"O94": "H95 0.98, Si72 1.62", "F138": "H139 0.95", "H139": "F138 0.95"}, "bader_charges_e": {"O94": -1.5, "F138": -0.82, "H139": 0.77, "sum over the atoms from the gas": -0.04}, "gap_eV": {"r²SCAN+rVV10": 5.44, "HSE06-D3(BJ)": 6.33}, "dipole_e_Å": -0.32}, {"state": "the path's start", "is": "a minimum", "energy_eV": -0.16, "lengths_Å": {"Si79–F138": 2.9, "O68–H139": 1.7, "F138–H139": 0.95, "Si79–O68": 1.69}}, {"state": "the saddle", "is": "a saddle", "energy_eV": 0.8, "lengths_Å": {"Si79–F138": 1.96, "O68–H139": 1.07, "F138–H139": 1.33, "Si79–O68": 1.86}, "angles_deg": {"H139–F138–Si79": 75, "O68–Si79–F138": 70, "F138–H139–O68": 130, "Si79–O68–H139": 85}, "imaginary_wavenumber_per_cm": 415, "stiff_vibrations_per_cm": [2290], "bonded_neighbours_Å": {"O68": "H139 1.07, Si62 1.67, Si79 1.86", "Si79": "O96 1.60, O70 1.61, O80 1.69, O68 1.86, F138 1.96", "F138": "Si79 1.96", "H139": "O68 1.07"}, "bader_charges_e": {"O68": -1.56, "Si79": 3.24, "F138": -0.82, "H139": 0.7, "sum over the atoms from the gas": -0.11}, "gap_eV": {"r²SCAN+rVV10": 5.38, "HSE06-D3(BJ)": 6.29}, "dipole_e_Å": -0.28}, {"state": "the path's end", "is": "a minimum", "energy_eV": -1.54, "lengths_Å": {"Si79–F138": 1.59, "O68–H139": 0.97, "F138–H139": 4.41, "Si79–O68": 4.19}, "stiff_vibrations_per_cm": [3748], "bonded_neighbours_Å": {"O68": "H139 0.97, Si62 1.61", "Si79": "F138 1.59, O96 1.59, O80 1.62, O70 1.63", "F138": "Si79 1.59", "H139": "O68 0.97"}, "bader_charges_e": {"O68": -1.46, "Si79": 3.25, "F138": -0.85, "H139": 0.67, "sum over the atoms from the gas": -0.19}, "gap_eV": {"r²SCAN+rVV10": 5.48, "HSE06-D3(BJ)": 6.37}, "dipole_e_Å": -0.09}]}, "structures": {"about": "Positions in Å of the reacting groups and the atoms that hold them, with the vacuum along +z. The minima and saddles are r²SCAN+rVV10's. The slab is periodic in its plane, so two bonded atoms may be printed a cell apart.", "the path's start": "Si62 13.23 6.13 12.82; O68 11.72 6.15 13.47; O70 9.70 7.12 14.87; Si79 11.24 6.70 15.00; O80 12.13 8.02 15.37; O96 11.53 5.58 16.09; F138 10.08 4.23 14.01; H139 10.67 4.81 13.54", "the saddle": "Si62 13.30 6.09 12.74; O68 11.72 6.13 13.29; O70 9.62 7.14 14.96; Si79 11.07 6.44 15.00; O80 12.03 7.81 15.28; O96 11.57 5.51 16.20; F138 10.26 4.82 14.26; H139 11.05 5.29 13.29", "the path's end": "Si62 12.89 6.09 12.62; O68 11.31 5.91 12.36; O70 9.88 7.14 14.95; Si79 10.83 7.34 16.27; O80 12.07 8.31 15.90; O96 10.04 7.97 17.50; F138 11.43 5.93 16.67; H139 10.73 6.68 12.38"}, "run_times": ["search for the lowest product with the learned potential PET-MAD and D3(BJ) (139 atoms): 1,367 s on 16 vCPUs (AMD EPYC).", "search for the step's paths with the learned potential PET-MAD and D3(BJ) (139 atoms): 4,838 s on 16 vCPUs (AMD EPYC).", "starts for a second search with the learned potential PET-MAD and D3(BJ) (139 atoms): 505 s on 8 vCPUs (AMD EPYC).", "searches for saddles and their ends with a learned potential, and not DFT (139 atoms): 116 s on one shared H100.", "single points on a second search's paths with the learned potential PET-MAD and D3(BJ) (139 atoms): 239 s on 4 vCPUs (AMD EPYC).", "first guesses at the step's saddles with the learned potential PET-MAD and D3(BJ) (139 atoms): 361 s on 16 vCPUs (Intel Xeon).", "relaxations with a learned potential, and not DFT (139 atoms): 67 s on one shared H100.", "checks of the proposed structures with the learned potential PET-MAD and D3(BJ) (139 atoms): 45 s on 8 vCPUs (AMD EPYC).", "single points of a molecule or a capped cluster in HSE06-D3(BJ), ωB97M-V, r²SCAN+rVV10, in a triple-zeta basis, in PySCF, 4 runs (2 to 14 atoms): 10 to 143 s each on 8 vCPUs (AMD EPYC, Intel Xeon).", "CCSD(T) of a molecule or a capped cluster in a triple-zeta basis, with MP2 in a quadruple-zeta one, in PySCF, 2 runs (2 to 12 atoms): 10 to 182 s each on 8 vCPUs (AMD EPYC).", "CCSD(T) of a molecule or a capped cluster in a triple-zeta basis, with MP2 in a quadruple-zeta one, in PySCF, 2 runs (14 atoms): 168 to 193 s each on 16 vCPUs (AMD EPYC)."]}